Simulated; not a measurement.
{"formula": "Na2TeO4", "space_group": "Pbcn", "property": "Bader charges", "method": {"name": "r²SCAN, with Bader's analysis of the density", "program": "our DFT code", "known_error": "In our tests on over 100 crystals, our DFT code's and VASP's mean charges of an element differed by 0.01 e in the median, and by about 0.3 e at most, in perchlorates, where our DFT code's match a calculation with all the electrons."}, "notes": ["Sites are numbered by element in the order of the structure's list, and are given only where an element's atoms differ by 0.05 e or more.", "A Bader charge is not an oxidation state: in a salt it's usually smaller, and in an alloy it also counts how the atoms share the space.", "Our own script averages the atoms' charges, and gives any maximum of the density on a bond between two like atoms of a non-metal or metalloid to those atoms.", "The values leave out spin–orbit coupling.", "The remaining notes are on the crystal's structure and ground state.", "The gap in r²SCAN is typically 20 to 30% too narrow, by our tests."], "values": {"mean_charges_e": {"Na": 0.88, "Te": 3.35, "O": -1.28}, "charges_of_unlike_sites_e": {"O1": -1.25, "O2": -1.31}, "mean_basin_volumes_Å3": {"Na": 8.4, "Te": 9.0, "O": 16.2}}, "structure": {"cell": {"a": 5.736, "b": 12.151, "c": 5.214}, "sites": [["Na", "4c", 0, 0.1415, 0.25], ["Na", "4c", 0, 0.7247, 0.25], ["Te", "4c", 0, 0.4282, 0.25], ["O", "8d", 0.1791, 0.4494, 0.5716], ["O", "8d", 0.2024, 0.3256, 0.1119]], "relaxed_in": "r²SCAN", "starting_structure": "a measured one from the Crystallography Open Database"}, "ground_state": {"method": "r²SCAN", "program": "our DFT code", "energy_above_hull_meV_per_atom": 0, "magnetic_order": "none"}, "run_times": {"this_property": ["Our DFT code, r²SCAN single point with Bader charges (28 atoms, 147 k-points): 16 s on 16 vCPUs (AMD EPYC)."]}}